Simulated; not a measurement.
{"formula": "TlCr2OsO8", "space_group": "Cmmm", "property": "Mössbauer parameters", "of": {"nucleus": "189Os"}, "method": {"name": "r²SCAN", "program": "dft", "known_error": "These runs use the DFT code's usual PAW data, as the ground state did."}, "notes": ["The parameters are for atoms at rest. Velocities are for the γ ray of 36.2 keV. They are calculated without the U, on the structure and in the magnetic order that r²SCAN+U gave. The coupling is eQVzz, for the ground level's tabulated quadrupole moment Q of +860 mb (Stone, IAEA, INDC(NDS)-0833, 2021).", "The hyperfine field rests on the calculated magnetic order, leaves out its orbital and dipolar parts, which can be as large, and isn't given as a value. It has hardly been tested at this nucleus, and may be several times off.", "The isomer shift is against a source of ¹⁸⁹Ir, from the density at the nucleus by a straight line that is fitted to the measured shifts of 5 sites. So few sites, none of them in an alloy, make the known error itself unsure, and three of them are complex ions, which we calculated in salts of our own choice. We haven't compared this nucleus's calculated couplings with measured ones.", "Spin–orbit coupling is left out, which can move the gradients at and beside Tl and Os. In our tests it moved some heavy elements' by next to nothing, and Bi's in Bi₂Se₃ by over half.", "The gradients are those of the magnetic state, whose order, uneven filling of the orbitals or slight distortion can give a site a gradient or an asymmetry that the structure's symmetry forbids.", "The gradient at Os depends on how its open d shell is filled, which spin–orbit coupling, left out here, can change. In our tests on four salts of Fe with nearly degenerate d orbitals, the splittings were mostly 1.6 to 3 times too large.", "The remaining notes are on the crystal's structure and ground state.", "r²SCAN+U can choose the wrong magnetic order, or give one to a crystal that really has none."], "caution": "The crystal's structure or ground state is in some doubt; see the notes after the results.", "structure": {"cell": {"a": 6.422, "b": 6.486, "c": 6.376}, "sites": [["Tl", "2a", 0, 0, 0], ["Cr", "4l", 0, 0.5, 0.2543], ["Os", "2d", 0, 0, 0.5], ["O", "4g", 0.3231, 0, 0], ["O", "4h", 0.2964, 0, 0.5], ["O", "8n", 0, 0.2043, 0.2899]], "relaxed_in": "r²SCAN+U (U = 1 eV on Cr)", "starting_structure": "a calculated one from the Alexandria database"}, "values": {"sites": {"Os": {"isomer_shift_mm_per_s": -1.07, "quadrupole_coupling_mm_per_s": 16.48, "Vzz_1e21_V_per_m2": 23.1, "asymmetry": 0.32, "Vzz_axis": "along a (towards a neighbouring O)", "contact_hyperfine_field_T": null}}}, "ground_state": {"method": "r²SCAN+U", "program": "dft", "energy_above_hull_meV_per_atom": 110, "magnetic_order": "antiferromagnetic"}, "notes_on_the_results": {"notes": ["At Os the calculation gives a contact hyperfine field of size 22.7 T.", "By Löwdin's projections in the DFT code, Os's d orbitals hold 5.61 electrons, and dxy + dx²−y² − (dxz + dyz)/2 − dz² is +0.22, with z along the axis of Vzz. These counts move charge from anions to cations, so they compare only between sites with like neighbours, and to about 0.03 electron. A positive imbalance makes Vzz more positive, but uneven p orbitals, which aren't counted, often outweigh it.", "The remaining notes are on the crystal's structure and ground state.", "The electrons with a U may settle in several states, and this is the lowest that a search found in this cell.", "The crystal comes out as a metal with its U, which suits insulators: a U favours moments, and an order of charges or orbitals that would open a gap can be missed."]}, "run_times": {"this_property": ["r²SCAN single point with electric field gradients (24 atoms, 700 k-points, spin-polarised): 8.0 min on 16 vCPUs (Intel Xeon).", "r²SCAN single point with electric field gradients on a coarser k-mesh as a check (24 atoms, 320 k-points, spin-polarised): 3.2 min on 16 vCPUs (Intel Xeon).", "r²SCAN single point (24 atoms, 36 k-points, spin-polarised): 2.6 min on 4 vCPUs (Intel Xeon).", "r²SCAN single point, 2 runs (24 atoms, 320 k-points, spin-polarised): 2.6 to 5.0 min each on 16 vCPUs (Intel Xeon).", "Together these used 5.2 vCPU-hours."]}}